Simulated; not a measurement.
{"formula": "Zr6CrBi2", "space_group": "P-62m", "property": "plasma frequency and Fermi velocity", "method": {"name": "r²SCAN", "program": "The DFT code and BoltzTraP2 26.3.1", "known_error": "In our tests on 28 metals, its plasma frequencies missed the measured ones by 13% in the median and were mostly too high, most of all in the magnets Fe and FeSn, at 1.7 and 2.6 times the measured."}, "notes": ["BoltzTraP2 interpolated the bands from 108 irreducible k-points. The sums over the Fermi surface are at 300 K, without spin–orbit coupling. The plasma frequency is Drude's, unscreened. All electrons are taken to have one mean free path λ, which isn't calculated. Correlations that make electrons heavier are left out.", "These are the figures of the magnetic order that is given, and can change much with that order.", "The remaining notes are on the crystal's structure and ground state.", "r²SCAN puts the magnetic metals Cr, Fe and Co too low in energy beside many of their compounds, so one that has been made can seem unstable, most of all where that element is among its competing phases.", "r²SCAN can give a metal moments that are too large, or that the real one lacks, and can choose the wrong order."], "caution": "The crystal's structure or ground state is in some doubt; see the notes after the results.", "structure": {"cell": {"a": 7.868, "c": 3.831}, "sites": [["Zr", "3f", 0.3942, 0, 0], ["Zr", "3g", 0.7606, 0, 0.5], ["Cr", "1a", 0, 0, 0], ["Bi", "2d", "1/3", "2/3", 0.5]], "relaxed_in": "r²SCAN", "starting_structure": "a calculated one from the Open Quantum Materials Database"}, "values": {"plasma_frequency_eV": 2.44, "rms_fermi_velocity_1e5_m_per_s": 2.74, "resistivity_times_mean_free_path_1e-16_ohm_m2": 24.4, "lowest_plasma_frequency_eV": 1.7, "highest_plasma_frequency_eV": 3.47, "resistivity_times_mean_free_path_along_best_axis_1e-16_ohm_m2": 12.4, "resistivity_times_mean_free_path_along_worst_axis_1e-16_ohm_m2": 47.4, "spin_polarisation_of_current_percent": 41}, "ground_state": {"method": "r²SCAN", "program": "dft", "energy_above_hull_meV_per_atom": 4, "magnetic_order": "ferromagnetic", "kind_of_order_is_decided_in_this_method": false}, "notes_on_the_results": {"notes": ["The plasma frequency is 1.70 eV in the ab plane and 3.47 along c, with a root mean square of 2.44.", "The resistivity times λ is 47.4 × 10⁻¹⁶ Ω m² in the ab plane and 12.4 along c, with a harmonic mean of 24.4.", "The mean plasma frequency is 2.05 eV for the majority spin and 1.32 eV for the minority spin, which add in squares. In these sums the two spins have 0.40 and 0.29 states per eV and atom, with root-mean-square velocities of 3.01 and 2.30 × 10⁵ m/s. With one relaxation time, the current's spin polarisation is 41%, in favour of the majority spin.", "The remaining notes are on the crystal's structure and ground state.", "The magnetic order is undecided, since the lowest states are too close to rank with confidence."]}, "run_times": {"this_property": ["r²SCAN single point with band energies, 3 runs (9 atoms, 624 k-points, spin-polarised): from 20 s (bands at 49 k-points) to 72 s (bands at 320 k-points) on 16 vCPUs (AMD EPYC), summing to 2.0 min.", "BoltzTraP2, band interpolation and Boltzmann transport, 2 runs (9 atoms, 14 bands): 4 s (108 irreducible k-points) and 5 s (49 irreducible k-points) on 4 vCPUs (Intel Xeon).", "Together these used 33 vCPU-minutes."]}}